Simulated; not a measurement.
{"formula": "K2Nd(NO3)5·2H2O", "space_group": "Fdd2", "property": "band gap under pressure", "method": {"name": "r²SCAN, from cells of slightly less and more volume with the shape and atoms relaxed, at 0 K", "program": "our DFT code", "known_error": "In our tests of r²SCAN on nine mostly stiff crystals without moments, the gap's dE/d ln V was on average 1.0 eV from the measured one and its dE/dP 7 meV per GPa, though a soft crystal's error per GPa can be many times that; none of those tests used our PAW files with 4f in the core."}, "notes": ["With 4f held in the core, the band edges are those of the other electrons, and the real crystal may have a 4f level between them.", "The remaining notes are on the crystal's structure and ground state.", "Nd is calculated as trivalent, with its 4f electrons held in the core, so their moment and levels are left out. Its PAW file is pslibrary's, regenerated with an added f projector that was set by agreement with VASP.", "The gap in r²SCAN is usually too narrow, but the 4f levels that are left out, above all Pr's and Tb's, can really lie inside a wide gap, and make the real one narrower still."], "caution": "Some of these results are doubtful; see the notes after them.", "values": {"gap_slope_with_pressure_meV_per_GPa": -9.9, "gap_slope_with_log_volume_eV": 0.23, "least_direct_gap_slope_with_log_volume_eV": 0.23, "hydrostatic_bulk_modulus_GPa": 22.9}, "structure": {"cell": {"a": 11.202, "b": 21.241, "c": 12.25}, "sites": [["K", "16b", 0.057, 0.1019, 0], ["Nd", "8a", 0, 0, 0.5156], ["N", "8a", 0, 0, 0.7678], ["N", "16b", 0.0106, 0.24, 0.3253], ["N", "16b", 0.0571, 0.0742, 0.3084], ["H", "16b", 0.0364, 0.3543, 0.9734], ["H", "16b", 0.0651, 0.141, 0.5558], ["O", "8a", 0, 0, 0.8685], ["O", "16b", 0.012, 0.3777, 0.0379], ["O", "16b", 0.0294, 0.2114, 0.7775], ["O", "16b", 0.0437, 0.4549, 0.2141], ["O", "16b", 0.0487, 0.4394, 0.8373], ["O", "16b", 0.0667, 0.2999, 0.8566], ["O", "16b", 0.0772, 0.1019, 0.2222], ["O", "16b", 0.1172, 0.232, 0.3407], ["O", "16b", 0.1101, 0.3085, 0.6219]], "relaxed_in": "r²SCAN", "starting_structure": "a calculated one from the Materials Project"}, "ground_state": {"method": "r²SCAN", "program": "our DFT code", "energy_above_hull_meV_per_atom": 0, "band_gap_eV": 4.11, "magnetic_order_without_4f_moments": "none"}, "notes_on_the_results": {"notes": ["With 2% less and more volume (steps of 0.02 in ln V), and the shape and atoms relaxed, the pressure changes by +0.49 and −0.43 GPa, which is a bulk modulus of 22.9 GPa. Each 1% of volume changes a by 0.34%, b by 0.26% and c by 0.41%.", "The r²SCAN gap changes by −4 meV when squeezed and by +5 meV when stretched, so dE/d ln V is 0.23 eV and dE/dP is −9.9 meV per GPa.", "The gap stays direct, so the least direct gap has nearly the same slope.", "A slope of under 1 eV in the volume is within the method's error, so even its sign is unsure."]}, "run_times": {"this_property": ["Our DFT code, r²SCAN relaxation in a fixed cell, 8 runs (58 atoms, 63 k-points): from 77 s (6 steps) to 4.1 min (7 steps) on 16 vCPUs, summing to 17 min.", "Our DFT code, r²SCAN single point with band energies, 3 runs (58 atoms, 16 k-points, bands at 20 k-points): 19 to 32 s each on 16 vCPUs, summing to 80 s.", "Together these used 4.9 vCPU-hours."]}}